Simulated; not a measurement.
{"film": "amorphous In–Ga–Zn oxide (In:Ga:Zn = 1:3:2)", "defect": "one H in an oxygen vacancy", "series": "Single H atoms in oxygen vacancies in amorphous In–Ga–Zn oxide (In:Ga:Zn = 1:3:2), from site to site", "method": "Plane-wave PAW DFT in our DFT code, at the one k-point (¼, ¼, ¼) and at the film's own fixed lattice. r²SCAN found the structures, with the middle of a smooth cutoff at 330 eV in the searches and then at 540 eV. HSE06, DD-PBE0 and HISS are single points at those structures, at 510 eV. DD-PBE0 has 1/ε∞ = 0.294 of exact exchange, by the film's calculated ε∞, and HISS is a double range-separated hybrid. An even number of electrons was relaxed without spin, and then tested for a lower magnetic state in r²SCAN, but in the hybrids only at saddles with a narrow gap. \"HSE06, relaxed\" is no single point, but has each structure converged again in HSE06. At each charge DFT relaxed starting structures about the site, and for a full shell that stayed there a learned potential proposed more. The lowest form at the site was taken, which needn't be the lowest in the cell. Where hops were searched, it then settled, step by step, into any lower minimum that it reaches with its electrons kept, either over less than 0.2 eV or, if that minimum is no hop away, by a way no higher than its lowest hop. Values are for the settled form unless they say otherwise. Only forms with the H on metal were searched, and a hydroxyl beside trapped electrons may lie lower. Further electrons count as the defect's if a metal within 4.2 Å of the H has a good share of them, so their trap may be a new bond beside it. Some starts at −1 moved metals or an O by 1 to 3 Å to make room for one, and how fast such a form arises is unknown. The learned potential followed up only the first round of those starts, and only where that gave a new or lower form. A formation energy has the Fermi level at the conduction edge, counts O from ½O₂ and H from ½H₂ at rest, and has Kumagai and Oba's correction for a charge's images. A level (q/q′) is the Fermi level at which those charges tie. Levels are counted from the same method's conduction edge in the perfect cell, with its atoms at rest, so a negative one is in the gap and a positive one in the band. That edge is at Γ, from a 2×2×2 mesh. Electrons that spread over more than a quarter of the atoms are the band's, and give no value. Atoms' shares and charges, lengths and harmonic wavenumbers are r²SCAN's. A free energy adds the ideal gas and three modes for each atom that comes or goes, and no other change in the film's vibrations or edges. To see whether the glass itself had relaxed, each full shell's form was undone, with any missing O put back in the best of up to 25 holes. A form one hop away wasn't, and may include such a gain. It's the end of one of the lowest few hops, and others may end lower. In, Ga and Zn count as bonded to O within 2.65, 2.35 and 2.5 Å, and to H within 2.45, 2.2 and 2.25. A bond to O is broken or made if it passes that by 0.15 Å on both sides. Coordinates are in Å from the O, the vacant site, the H or the middle of two H.", "film's_making": "The film is modelled by 8 cubic, periodic and stoichiometric cells of 168 atoms, with no surface and no hydrogen of their own. A learned potential cooled each from a melt, at 10 K/ps from 1,900 to 700 K, at no pressure. r²SCAN relaxed the cells to zero pressure, though a cube keeps a shear stress of about 1 GPa, and aged them: it put a vacancy (neutral, and +2) or a proton at each O, or a hydride beside each metal atom, relaxed, undid that and relaxed again, and kept any form that was over 0.04 eV lower with no O–O or metal–metal bond. A wider search can still find lower ones. A sputtered or ALD film isn't made so, and its structure may differ.", "known_errors": "At 34 sites r²SCAN's search was repeated with twice the effort and another seed. Of their 60 forms, 49 kept their energy within 0.05 eV. Seven came out lower, by up to 0.4 eV (about 30% of r²SCAN's gap), and four higher, by up to 0.75. Forms in five compositions were relaxed again in cells eight times as large, in r²SCAN at the lower cutoff and with no new search. Some bare vacancies then gave their electrons to the band, and fell by 0.4 to 1.5 eV (30% of r²SCAN's gap or more), so the small cell can hold forms that a film wouldn't. They were all three neutral ones whose filled level lay within 0.3 eV of the conduction edge, three of 13 from there to 0.7, and seven of nine at +1 within 0.6, but none of 13 deeper forms. With electrons kept at the defect, 39 levels moved by 0.05 eV (root mean square; 4% of that gap), and 81 formation energies by 0.06, but 20 others, in which more than five atoms move over 0.5 Å, by 0.18 (15%). At the same structures, 16 r²SCAN levels differed in VASP by 0.04 eV, and 40 formation energies by 0.07 (root mean squares; 3 and 5% of the gap). From each method's conduction edge, 29 levels lay on average 0.57 eV higher in r²SCAN than in the RPA with G₀W₀'s edge, and 0.40 higher in HSE06 (19 and 14% of G₀W₀'s gap). DD-PBE0's and HISS's differed from the RPA's by 2 and 5% of it (root mean squares), though their gaps are 17% wider. Those tests were made before starts that rearrange the film were added at −1. With about twice the starts, that form's energy then stayed within 0.05 eV at 11 of 16 sites, fell at two, by up to 0.7 eV (about half of r²SCAN's gap), and rose at three, by up to 0.5. In cells eight times as large, 20 forms with two electrons trapped beside one H were relaxed again too. Five of the nine whose filled level lay over r²SCAN's conduction edge or within 0.3 eV of it gave them to the band, but none of 11 deeper ones. With their electrons kept, their levels moved by 0.05 eV (root mean square; 3% of r²SCAN's gap). ", "lab_check": "We found no measured thermodynamic level or formation energy of this defect in an amorphous film, so those and their trends with composition are unchecked. In crystalline ZnO, r²SCAN makes H on an O site a shallow donor, as is observed. Five of hydrogen's harmonic wavenumbers in crystalline ZnO and In₂O₃ were 5.3% from measured ones in r²SCAN (root mean square, with the stretches' anharmonicity taken out), which just misses our bar of 5%. This defect's two were 8% low and 5% high. HSE06's gap of amorphous InGaZnO₄ is 21% under measured ones, and DD-PBE0's and HISS's are 8 to 9% over.", "cell": {"atoms": "In12 Ga36 Zn24 O96", "side_Å": 12.89, "film's_density_g/cm³": 5.48}, "site": "cell 5, site 165 (Ga2Zn), an O that was chosen at random, apart from its cell's others", "that_O_in_the_perfect_film": {"its_metals_(and_how_many_O_each_has)": "Ga at 1.85 Å (4 O), Ga at 1.87 Å (4 O), Zn at 1.93 Å (4 O)", "Bader_charge_e": -1.3, "electron's_potential_energy_over_the_mean_at_O_eV": -0.17, "atoms_within_3.5_Å_xyz": "O 0.00 0.00 0.00; Ga -1.81 0.37 -0.10; Ga 0.88 -0.91 -1.38; Zn 0.77 -0.28 1.75; O 1.13 -2.56 -0.64; O -0.12 -0.79 -2.96; O -2.65 -0.90 -1.26; O -2.62 0.40 1.57; O -2.25 1.89 -0.98; O 2.41 -0.29 -2.21; O 1.91 1.06 2.62; O -0.30 -1.27 3.17"}, "cell's_gap_eV": {"r²SCAN": 1.63, "HSE06": 2.81, "DD-PBE0": 3.96, "HISS": 3.77, "HSE06, relaxed": 2.85}, "calculated_static_permittivity_in_the_correction": 11.3, "charges": [{"charge": "+1", "starting_structures": "27", "hydrogen_is": "H on metal", "hydrogen": [{"nearest_O_Å": 2.844, "its_metals": "Ga at 1.72 Å (3 O), Zn at 1.77 Å (3 O)", "Bader_charge_e": -0.46}], "from_the_chosen_site_Å": 0.38, "film's_change": {"furthest_move": "Ga by 0.55 Å", "move_over_0.5_Å": "1 Ga"}, "atoms_within_3.5_Å_xyz": "H 0.00 0.00 0.00; Ga -1.65 0.36 -0.33; Zn 0.94 -0.27 1.47; Ga 1.33 -1.28 -2.05; O -2.50 0.40 1.29; O -2.38 -0.92 -1.53; O -1.97 1.86 -1.27; O 1.21 -2.59 -0.89; O -0.12 -1.27 2.82; O 2.09 1.09 2.25; O 2.41 -1.55 1.81; O 0.16 -0.89 -3.36", "H's_wavenumbers_cm⁻¹": [1402, 852, 619], "formation_energy_eV": {"r²SCAN": 4.38, "HSE06": 4.56, "DD-PBE0": 5.08, "HISS": 5.22, "HSE06, relaxed": 4.58}, "of_which_the_images'_correction_in_r²SCAN_eV": 0.14, "a_lower_form_one_hop_away": {"hop": "from H on metal to a hydroxyl", "barrier_in_r²SCAN_eV": 1.53, "formation_energy_eV": {"r²SCAN": 3.78, "HSE06": 3.8, "DD-PBE0": 4.34, "HISS": 4.52, "HSE06, relaxed": 3.82}}, "to_add_for_a_free_energy_eV": {"for its H, against 0.05 bar of H₂": {"100 °C": 0.29, "250 °C": 0.41}, "note": "Those two gases can't be in equilibrium together. In H₂, water sets a far lower potential for O, which wasn't calculated."}}, {"charge": "0", "starting_structures": "11, of which 1 gave electrons to the conduction band", "hydrogen_is": "H on metal", "hydrogen": [{"nearest_O_Å": 2.794, "its_metals": "Ga at 1.67 Å (3 O), Zn at 1.75 Å (3 O)", "Bader_charge_e": -0.45}], "trapped_electrons": {"of_the_highest_filled_level": "Ga with 3 O has 45% (and gains 0.61 e)"}, "from_the_chosen_site_Å": 0.62, "film's_change": {"furthest_move": "O by 1.51 Å", "move_over_0.5_Å": "2 O, 1 Ga and 1 In", "bonds_broken": "1 In–O and 1 Ga–O", "bonds_made": "1 In–O and 3 Ga–O"}, "trapped_electrons'_Kohn–Sham_level_eV": {"r²SCAN": -0.58, "HSE06": -1.17, "DD-PBE0": -2.2, "HISS": -1.81, "HSE06, relaxed": -1.17}, "formation_energy_eV": {"r²SCAN": 4.79, "HSE06": 4.84, "DD-PBE0": 4.91, "HISS": 5.23, "HSE06, relaxed": 4.84}}, {"charge": "−1", "starting_structures": "61, of which 17 gave electrons to the conduction band, 2 trapped their charge elsewhere in the film and 2 went to another place or bonding", "hydrogen_is": "H on metal", "hydrogen": [{"nearest_O_Å": 2.491, "its_metals": "Ga at 1.55 Å (3 O)", "Bader_charge_e": -0.4}], "trapped_electrons": {"of_the_highest_filled_level": "Ga with 3 O has 20% (and gains 0.73 e), Zn with 2 O has 19% (and gains 0.47 e)", "closest_of_those_metals": "Ga–Zn at 2.43 Å, against 3.54 in the perfect film"}, "from_the_chosen_site_Å": 0.82, "film's_change": {"furthest_move": "O by 3.20 Å", "move_over_0.5_Å": "8 O, 3 Zn and 2 Ga", "bonds_broken": "1 In–O, 3 Ga–O and 3 Zn–O", "bonds_made": "3 Ga–O and 3 Zn–O"}, "atoms_within_3.5_Å_xyz": "H 0.00 0.00 0.00; Ga -1.37 0.72 -0.11; Ga 1.61 0.18 -1.64; O 1.71 1.72 -0.59; O 1.84 -1.49 -0.85; O -2.27 -0.35 -1.43; O -2.18 0.78 1.57; Zn 2.13 1.59 1.34; O -1.77 2.27 -0.97; O 0.41 0.17 -3.07; Ga -1.17 -0.78 -2.92; Ga 0.81 -2.95 -1.47; O -0.78 -2.43 -2.26; O 2.99 -0.10 1.73; O 0.27 -1.02 3.29; Zn -1.43 -0.05 3.15", "H's_wavenumbers_cm⁻¹": [1954, 684, 626], "trapped_electrons'_Kohn–Sham_level_eV": {"r²SCAN": -1.19, "HSE06": -1.95, "DD-PBE0": -2.99, "HISS": -2.59, "HSE06, relaxed": -1.96}, "formation_energy_eV": {"r²SCAN": 4.47, "HSE06": 4.15, "DD-PBE0": 3.79, "HISS": 4.28, "HSE06, relaxed": 4.11}, "of_which_the_images'_correction_in_r²SCAN_eV": 0.05, "to_add_for_a_free_energy_eV": {"note": "Those two gases can't be in equilibrium together. In H₂, water sets a far lower potential for O, which wasn't calculated."}}], "level_(+1/−1)_from_the_conduction_edge_eV": {"r²SCAN": 0.05, "HSE06": -0.2, "DD-PBE0": -0.65, "HISS": -0.47, "HSE06, relaxed": -0.24}, "that_level_with_the_lower_forms_one_hop_away_eV": {"r²SCAN": 0.34, "HSE06": 0.18, "DD-PBE0": -0.28, "HISS": -0.12, "HSE06, relaxed": 0.14}, "stable_charge_at_the_conduction_edge,_before_any_hop": {"r²SCAN": "+1", "HSE06": "−1", "DD-PBE0": "−1", "HISS": "−1", "HSE06, relaxed": "−1"}, "those_methods_agree_on_it": false, "formation_energy_of_this_site's_vacancy_with_no_H,_before_any_settling_elsewhere,_by_charge_eV": {"+2": {"r²SCAN": 5.82, "HSE06": 6.25, "DD-PBE0": 7.26, "HISS": 7.36, "HSE06, relaxed": 6.21}, "0": {"r²SCAN": 4.56, "HSE06": 4.45, "DD-PBE0": 4.56, "HISS": 4.95, "HSE06, relaxed": 4.44}}, "energy_of_filling_it_from_H₂,_for_each_H,_with_electrons_at_the_conduction_edge_eV": {"from charge 0 to +1": {"r²SCAN": -0.18, "HSE06": 0.11, "DD-PBE0": 0.52, "HISS": 0.28, "HSE06, relaxed": 0.14}, "from charge +2 to +1": {"r²SCAN": -1.44, "HSE06": -1.69, "DD-PBE0": -2.18, "HISS": -2.14, "HSE06, relaxed": -1.63}}, "notes": ["At charge 0, in r²SCAN, the highest filled level lies over the conduction edge or within 0.6 eV of it, so in a larger cell the band may take its electrons.", "At charge −1, the film doesn't go back once the defect is undone, but in r²SCAN stays 0.14 eV over where it began.", "In HSE06 and relaxed HSE06, the other charge is the stable one after that hop."], "note_on_the_runs": "A run of rough relaxations has up to four, with the time of all and the steps of the longest.", "run_times": ["rough r²SCAN relaxations of a search, in our DFT code, 13 runs (168 atoms): 69 to 386 s each on 8 vCPUs (AMD EPYC, Intel Xeon).", "relaxations with a learned potential, and not DFT, 2 runs (168 atoms): 5 to 6 s each on one shared H100.", "rough r²SCAN relaxations of a search, in our DFT code, 32 runs (168 atoms): 129 to 2,550 s each on 4 vCPUs (AMD EPYC, Intel Xeon).", "r²SCAN relaxation and single point, in our DFT code, 5 runs (168 atoms): 142 to 346 s each on 8 vCPUs (AMD EPYC, Intel Xeon).", "single points in HSE06, DD-PBE0, HISS, with the search for lower states, in our DFT code, 2 runs (168 atoms): 50 to 65 s each on one H200.", "HSE06 relaxation and single point, in our DFT code, 2 runs (168 atoms): 25 to 27 s each on one H200.", "r²SCAN force constants by finite differences, in our DFT code, 3 runs (168 atoms): 212 to 269 s each on 8 vCPUs (AMD EPYC, Intel Xeon).", "single points in HSE06, DD-PBE0, HISS, with the search for lower states, in our DFT code, 2 runs (168 atoms): 55 to 93 s each on one H100.", "HSE06 relaxation and single point, in our DFT code, 2 runs (168 atoms): 25 to 47 s each on one H100.", "the molecule O₂ in each method, in our DFT code (2 atoms): 68 s on one H200.", "the molecule H₂ in each method, in our DFT code (2 atoms): 68 s on one H200.", "single points in r²SCAN, HSE06, DD-PBE0, HISS, with the search for lower states, in our DFT code (168 atoms): 118 s on one H200.", "single points in HSE06, with the search for lower states, in our DFT code (168 atoms): 45 s on one H100."]}